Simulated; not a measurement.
{"series": "A molecule breaks one of a surface atom's bonds (the etchant: HF; the proton's relay: HF; the surface: amorphous Si₃N₄ with 4.3 F and 4.3 NH per nm²; the site: 2; the atom's end groups: F; the atom's bonds to the solid: 3; the kind of bond: one to the solid)", "what_changes": "the bond", "about": "These values are gathered from the members' own records, and the series may have further members that aren't given here. A pair of members is compared in the methods that have both. The methods disagree on it if two put it in opposite orders, each by more than any stated margin, and it's otherwise too close to tell if one is within that margin. Signs are counted likewise. A percentage is null where the mean size is within the margin. Agreement between methods doesn't show that they're right.", "quantities": [{"quantity": "the adsorption energy, in eV", "methods_and_checks": ["Plane-wave PAW DFT on slabs in VASP 6.6.1, with no zero-point terms. A learned potential proposed the structures, r²SCAN+rVV10 converged them, and any other method is a single point on those. Where 17 saddles from the same search were set against experiments, mostly for small molecules on silicon and metals, r²SCAN+rVV10's energy from the gas was off by 0.38 eV on average (70% of their mean size), and too low in 16. Against seven measured activation energies of eliminations from silanes, halodisilanes and germanes in the gas, r²SCAN+rVV10 with zero-point terms was off by 0.18 eV on average (8%), and missed our mark on the changes between like reactions (0.28 eV off, or about 100% of their mean size). On those molecules ωB97M-V (7%) and CCSD(T) (5%) met our marks. The highest step of one atom's removal didn't predict the measured activation energies of eight whole etches of Si and SiO₂, and missed our mark. Three of those, all by halogens or their atoms, had a stage for which no path to a stable product was found, and the other five were off by 0.8 eV on average (about 80%). These checks, and any counts of repeated searches, are from calculations in our DFT code, another code. The quickest 26 of 28 steps that were searched afresh in both codes had the same sort of outcome, though in one a search found only a part of the path. Their r²SCAN+rVV10 barriers and other energies differed by a mean 0.018 eV (under 2%), and by at most 0.05 eV but for two reaction energies (0.13 and 0.28 eV), whose searches probably found different products. The other 2 weren't compared. RPBE has no dispersion term, so can put a state that dispersion binds, as it does a large adsorbed molecule, far too high. The methods' agreement is therefore also counted without it."], "members": [{"member": "to *N (a back bond)", "note": "Its own record lists a doubt. In its product one of the surface's halogens bridges two atoms.", "r²SCAN+rVV10": -1.18, "HSE06-D3(BJ)": -1.07, "rev-vdW-DF2": -1.09, "RPBE": -0.56}, {"member": "to *NH (a back bond)", "note": "Its own record lists a doubt. The bond may stay as a dative one, so this is an addition across it.", "r²SCAN+rVV10": -1.18, "HSE06-D3(BJ)": -1.07, "rev-vdW-DF2": -1.09, "RPBE": -0.56}], "agreement": {"margin": 0.03, "all methods but RPBE": {"on_each_member's_sign": {"agree": 2, "disagree": 0}, "on_each_pair's_order": {"agree": 0, "disagree": 0, "too_close_to_tell": 1}}, "all methods": {"on_each_member's_sign": {"agree": 2, "disagree": 0}, "on_each_pair's_order": {"agree": 0, "disagree": 0, "too_close_to_tell": 1}}, "HSE06-D3(BJ) against r²SCAN+rVV10": {"on_each_member's_sign": {"agree": 2, "disagree": 0}, "on_each_pair's_order": {"agree": 0, "disagree": 0, "too_close_to_tell": 1}, "mean_difference": 0.11, "mean_absolute_difference_as_percent_of_the_mean_size": 9.3, "mean_absolute_difference_in_changes_between_members_as_percent_of_their_mean_size": null}, "rev-vdW-DF2 against r²SCAN+rVV10": {"on_each_member's_sign": {"agree": 2, "disagree": 0}, "on_each_pair's_order": {"agree": 0, "disagree": 0, "too_close_to_tell": 1}, "mean_difference": 0.09, "mean_absolute_difference_as_percent_of_the_mean_size": 7.6, "mean_absolute_difference_in_changes_between_members_as_percent_of_their_mean_size": null}, "RPBE against r²SCAN+rVV10": {"on_each_member's_sign": {"agree": 2, "disagree": 0}, "on_each_pair's_order": {"agree": 0, "disagree": 0, "too_close_to_tell": 1}, "mean_difference": 0.62, "mean_absolute_difference_as_percent_of_the_mean_size": 52.5, "mean_absolute_difference_in_changes_between_members_as_percent_of_their_mean_size": null}}}]}